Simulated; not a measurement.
{"formula": "MnV4S8", "space_group": "C2/m", "property": "Bader charges", "method": {"name": "r²SCAN, with Bader's analysis of the density", "program": "our DFT code", "known_error": "In our tests on over 100 crystals, our DFT code's and VASP's mean charges of an element differed by 0.01 e in the median, and by about 0.3 e at most, in perchlorates, where our DFT code's match a calculation with all the electrons."}, "notes": ["Sites are numbered by element in the order of the structure's list, and are given only where an element's atoms differ by 0.05 e or more.", "A Bader charge is not an oxidation state: in a salt it's usually smaller, and in an alloy it also counts how the atoms share the space.", "Our own script averages the atoms' charges, and gives any maximum of the density on a bond between two like atoms of a non-metal or metalloid to those atoms.", "The remaining notes are on the crystal's structure and ground state.", "r²SCAN can choose the wrong magnetic order, or give one to a crystal that really has none."], "caution": "The crystal's structure or ground state is in some doubt; see the notes after the results.", "structure": {"cell": {"a": 11.725, "b": 6.782, "c": 8.154, "beta": 134.43}, "sites": [["Mn", "2a", 0, 0, 0], ["V", "4h", 0, 0.2792, 0.5], ["V", "4i", 0.2751, 0, 0.0394], ["S", "4i", 0.0107, 0, 0.3178], ["S", "4i", 0.4487, 0, 0.6604], ["S", "8j", 0.2174, 0.2514, 0.1724]], "relaxed_in": "r²SCAN", "starting_structure": "a calculated one from the Alexandria database"}, "values": {"mean_charges_e": {"Mn": 1.29, "V": 1.55, "S": -0.93}, "charges_of_unlike_sites_e": {"S1": -0.96, "S2": -0.87, "S3": -0.96}, "mean_basin_volumes_Å3": {"Mn": 10.9, "V": 9.0, "S": 23.1}}, "ground_state": {"method": "r²SCAN", "program": "our DFT code", "energy_above_hull_meV_per_atom": 6, "magnetic_order": "antiferromagnetic"}, "notes_on_the_results": {"notes": ["The remaining notes are on the crystal's structure and ground state.", "The crystal lies 6 meV per atom above another structure of this formula, one built by analogy in space group P-1.", "In its magnetic order, a distortion shifts atoms by up to 0.04 Å, which is averaged out in the structure that is given.", "Calculated moments can open a gap as narrow as this crystal's in one that is really a metal, as r²SCAN's do in TaSe₂, though a real gap may also be wider."]}, "run_times": {"this_property": ["Our DFT code, r²SCAN single point with Bader charges (26 atoms, 180 k-points, spin-polarised): 2.1 min on 16 vCPUs (Intel Xeon)."]}}